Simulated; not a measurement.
{"formula": "TiTaRhIr", "space_group": "I-4m2", "property": "relaxed structure and formation energy", "method": {"name": "r²SCAN", "program": "dft", "known_error": "On alloys and other crystals with few anions or none in our tests, it missed measured formation enthalpies by 0.05 eV per atom and volumes by 1.5% on average. Its competing phases and elements may have used any of our builds. Put on one zero, their energies agreed within 0.13 meV per atom in nine of ten, but about one magnetic run in fifty ended in another state."}, "notes": ["A learned potential took the relaxation's first steps, and DFT finished it. No distortion of lower symmetry was looked for, except any that an order of spins or orbitals brings, so the crystal may be unstable against one.", "The values with spin–orbit coupling rest on a further run, with no atom moved and the spins started along c. All the others leave it out.", "The hull is built from a list of measured and predicted phases of these elements, in the same method. Most of those were relaxed by a learned potential and then loosely by DFT, which in a few left the potential's cell as it was.", "In our tests the cohesive energies of 22 transition metals missed by 0.4 eV per atom on average, and a compound carries its elements' errors in proportion.", "The states at the Fermi level are averaged over about 0.1 eV.", "Our list of phases has no other structure of this formula, so none was compared."], "caution": "Some of these results are doubtful; see the notes after them.", "values": {"formation_energy_eV_per_atom": -0.705, "energy_above_hull_meV_per_atom": 69, "cohesive_energy_eV_per_atom": 7.01, "band_gap_eV": 0.0, "states_at_fermi_level_per_eV_per_atom": 0.8, "unenhanced_sommerfeld_coefficient_mJ_per_K2_per_mol_of_atoms": 1.89, "density_g_per_cm3": 14.19, "volume_Å3_per_atom": 15.33, "magnetic_order": "antiferromagnetic", "kind_of_order_is_decided_in_this_method": false, "net_moment_μB_per_formula_unit": 0.0, "formation_energy_with_spin_orbit_eV_per_atom": -0.709, "band_gap_with_spin_orbit_eV": 0.0, "states_at_fermi_level_with_spin_orbit_per_eV_per_atom": 0.8, "dimensions_of_bonding": 3, "is_polar": false, "nearest_neighbours_Å": {"Ta–Rh": 2.74, "Ti–Ir": 2.74, "Ti–Rh": 2.74}, "neighbours": {"Ti": "4 Rh at 2.74 Å, 4 Ir at 2.74 Å and 4 Ta at 2.90 Å [cuboctahedron]", "Ta": "4 Rh at 2.74 Å, 4 Ir at 2.74 Å and 4 Ti at 2.90 Å [cuboctahedron]", "Rh": "4 Ti at 2.74 Å, 4 Ta at 2.74 Å and 4 Ir at 2.90 Å [cuboctahedron]", "Ir": "4 Ti at 2.74 Å, 4 Ta at 2.74 Å and 4 Rh at 2.90 Å [cuboctahedron]"}, "lowest_mixture_of_other_formulas": [{"formula": "Ti5TaIr6", "space_group": "Immm", "share_of_atoms": 0.39, "formation_energy_eV_per_atom": -0.923, "structure_is_from": "Alexandria"}, {"formula": "Ti3Rh5", "space_group": "Pbam", "share_of_atoms": 0.234, "formation_energy_eV_per_atom": -0.838, "structure_is_from": "the Materials Project"}, {"formula": "Ta3Ir", "space_group": "Pm-3n", "share_of_atoms": 0.221, "formation_energy_eV_per_atom": -0.542, "structure_is_by_analogy": true}, {"formula": "TaRh2", "space_group": "I4_1/amd", "share_of_atoms": 0.156, "formation_energy_eV_per_atom": -0.633, "structure_is_from": "our own calculations"}], "energy_above_that_mixture_meV_per_atom": 69}, "structure": {"cell": {"a": 4.1, "c": 7.295}, "sites": [["Ti", "2a", 0, 0, 0], ["Ta", "2b", 0, 0, 0.5], ["Rh", "2c", 0, 0.5, 0.25], ["Ir", "2d", 0, 0.5, 0.75]], "relaxed_in": "r²SCAN", "before_relaxation": {"source": "a calculated one from the Alexandria database", "space_group": "I-4m2", "cell": {"a": 4.109, "c": 7.387}, "sites": [["Ti", "2a", 0, 0, 0], ["Ta", "2b", 0, 0, 0.5], ["Rh", "2c", 0, 0.5, 0.25], ["Ir", "2d", 0, 0.5, 0.75]]}}, "notes_on_the_results": {"notes": ["The formation energy is relative to ω-Ti (lower in r²SCAN than its usual form), bcc Ta, fcc Rh and fcc Ir.", "The magnetic order is undecided, since the lowest states are too close to rank with confidence. DFT often gives a metal weak moments that the real one lacks, so this one's may not be real."]}, "run_times": {"relaxation_and_ground_state": ["The learned potential PET-MAD, first guess at the structure, which DFT may not use (4 atoms): 10 s on 4 vCPUs (Intel Xeon).", "r²SCAN single point, 6 runs: from 6 s (4 atoms, 600 k-points, light settings) to 37 s (8 atoms, 300 k-points, spin-polarised, light settings) on 4 vCPUs (AMD EPYC), summing to 1.8 min.", "r²SCAN single point (8 atoms, 1,728 k-points, spin-polarised): 25 s on 16 vCPUs (AMD EPYC).", "r²SCAN relaxation (4 atoms, 600 k-points, spin-polarised, 5 steps): 16 s on 4 vCPUs (AMD EPYC).", "r²SCAN relaxation, 2 runs (spin-polarised, 5 steps): 22 s (4 atoms, 3,456 k-points) and 43 s (8 atoms, 1,728 k-points) on 16 vCPUs (AMD EPYC).", "r²SCAN single point with band energies (8 atoms, 1,728 k-points, bands at 186 k-points, spin-polarised): 23 s on 16 vCPUs (AMD EPYC).", "r²SCAN single point with density of states (8 atoms, 144 k-points, 1,152-point k-mesh for the density of states, spin-polarised): 14 s on 16 vCPUs (AMD EPYC).", "r²SCAN+SOC single point with density of states (8 atoms, 144 k-points, 1,152-point k-mesh for the density of states): 23 s on 16 vCPUs (AMD EPYC).", "Together these used 49 vCPU-minutes."]}}